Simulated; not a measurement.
{"film": "amorphous In–Sn–Zn oxide (In:Sn:Zn = 1:1:1)", "defect": "an oxygen vacancy", "series": "Oxygen vacancies in amorphous In–Sn–Zn oxide (In:Sn:Zn = 1:1:1), from site to site", "method": "Plane-wave PAW DFT in our DFT code, at the one k-point (¼, ¼, ¼) and at the film's own fixed lattice. r²SCAN found the structures, with the middle of a smooth cutoff at 330 eV in the searches and then at 540 eV. HSE06, DD-PBE0 and HISS are single points at those structures, at 510 eV. DD-PBE0 has 1/ε∞ = 0.256 of exact exchange, by the film's calculated ε∞, and HISS is a double range-separated hybrid. An even number of electrons was relaxed without spin, and then tested for a lower magnetic state in r²SCAN, but in the hybrids only at saddles with a narrow gap. \"HSE06, relaxed\" is no single point, but has each structure converged again in HSE06. At each charge DFT relaxed starting structures about the site, and for a full shell that stayed there a learned potential proposed more. The lowest form at the site was taken, which needn't be the lowest in the cell. Where hops were searched, it then settled, step by step, into any lower minimum that it reaches with its electrons kept, either over less than 0.2 eV or, if that minimum is no hop away, by a way no higher than its lowest hop. Values are for the settled form unless they say otherwise. A vacancy lies at that O site of the perfect film which is left over when all O are matched to those by the least movement, so it can move while trapped electrons stay on some of the same metals. An ionised one often settles at another site, and its main level then includes that move. Annealing, which wasn't done, would let an ionised one find lower sites and the glass close up further about it, and so raise its levels. Where no other start held two electrons, some moved metals or an O by 1 to 3 Å to make room for them, and how fast such a form arises is unknown. A formation energy has the Fermi level at the conduction edge, counts O from ½O₂ and H from ½H₂ at rest, and has Kumagai and Oba's correction for a charge's images. A level (q/q′) is the Fermi level at which those charges tie. Levels are counted from the same method's conduction edge in the perfect cell, with its atoms at rest, so a negative one is in the gap and a positive one in the band. That edge is at Γ, from a 2×2×2 mesh. Electrons that spread over more than a quarter of the atoms are the band's, and give no value. Atoms' shares and charges, lengths and harmonic wavenumbers are r²SCAN's. A free energy adds the ideal gas and three modes for each atom that comes or goes, and no other change in the film's vibrations or edges. To see whether the glass itself had relaxed, each full shell's form was undone, with any missing O put back in the best of up to 25 holes. A form one hop away wasn't, and may include such a gain. It's the end of one of the lowest few hops, and others may end lower. A metal counts as bonded to O and to H within 2.65 and 2.45 Å for In, 2.6 and 2.35 Å for Sn and 2.5 and 2.25 Å for Zn. A bond to O is broken or made if it passes that by 0.15 Å on both sides. Coordinates are in Å from the O, the vacant site, the H or the middle of two H.", "film's_making": "The film is modelled by 6 cubic and periodic cells of 150 atoms, with no surface and no hydrogen of their own. They're fully oxidised (In at +3, Sn at +4, Zn at +2), so no cation dopes them, and they have no carriers. A learned potential cooled each from a melt, at 30 K/ps from 1,900 to 700 K, at no pressure. Its cations began mixed at random, and cells so small can't show whether they would separate. 1 more of this film's cells was dropped for beginning to crystallise. r²SCAN relaxed the cells to zero pressure, though a cube keeps a shear stress, mostly of 1 to 2 GPa, and aged them: it put a vacancy (neutral, and +2) or a proton at each O, or a hydride beside each metal atom, relaxed, undid that and relaxed again, and kept forms that were over 0.04 eV lower with no O–O or metal–metal bond. A wider search can still find lower ones. A sputtered or ALD film isn't made so, and its structure may differ.", "known_errors": "A random sample of defects was repeated, across some tens of amorphous oxides of In or Sn with various other cations. At the same structures, 34 r²SCAN levels differed in VASP by 0.03 eV, and 70 formation energies by 0.05 (root mean squares; 2 and 4% of the gap). From each method's conduction edge, 136 levels lay on average 0.53 eV higher in r²SCAN than in the RPA with G₀W₀'s edge, and 0.38 higher in HSE06 (20 and 14% of G₀W₀'s gap). DD-PBE0's and HISS's differed from the RPA's by 2 and 4% of it (root mean squares), though their gaps are 19 and 23% wider. None of those was a one-electron level, or that of a hydroxyl's own search. The following tests are of the same methods in amorphous In–Ga–Zn oxides, and not in this film. At 34 sites r²SCAN's search was repeated with twice the effort and another seed. Of their 60 forms, 49 kept their energy within 0.05 eV. Seven came out lower, by up to 0.4 eV (about 30% of r²SCAN's gap), and four higher, by up to 0.75. Forms in five compositions were relaxed again in cells eight times as large, in r²SCAN at the lower cutoff and with no new search. Some bare vacancies then gave their electrons to the band, and fell by 0.4 to 1.5 eV (30% of r²SCAN's gap or more), so the small cell can hold forms that a film wouldn't. They were all three neutral ones whose filled level lay within 0.3 eV of the conduction edge, three of 13 from there to 0.7, and seven of nine at +1 within 0.6, but none of 13 deeper forms. With electrons kept at the defect, 39 levels moved by 0.05 eV (root mean square; 4% of that gap), and 81 formation energies by 0.06, but 20 others, in which more than five atoms move over 0.5 Å, by 0.18 (15%). Where the ionised vacancy barely stays at its site, how far it settles depends on the search. ", "lab_check": "Nothing that this method gives for defects in this film has been checked against measurements. Against six measured amorphous oxides with Sn or Mg, HSE06's gaps were on average 31% too narrow, and HISS's and DD-PBE0's 12 and 15% off (root mean squares). What follows is of the same method in oxides of In, Ga and Zn alone. We found no measured thermodynamic level or formation energy of this defect in an amorphous film, so those and their trends with composition are unchecked. In crystalline ZnO, each method makes the vacancy deep, with no stable +1 charge, as is observed. Its filled level's depth there was 32% (1.0 eV) less than its absorption peak's energy in HSE06, which misses our bar of 0.8 eV, and 9 to 11% less in DD-PBE0 and HISS. With no bar set, 53 neutral vacancies' filled levels in amorphous InGaZnO₄ were compared with the mean optical depths of states in two sorts of transistor, which were put down to vacancies only by comparison with DFT. On average HSE06's were 17 and 31% too shallow, DD-PBE0's 36 and 13% too deep, and HISS's within 15%. HSE06's gap of amorphous InGaZnO₄ is 21% under measured ones, and DD-PBE0's and HISS's are 8 to 9% over.", "cell": {"atoms": "In20 Sn20 Zn20 O90", "side_Å": 12.47, "film's_density_g/cm³": 6.49}, "site": "cell 5, site 117 (Sn2Zn2), an O that was chosen at random, apart from its cell's others", "that_O_in_the_perfect_film": {"its_metals_(and_how_many_O_each_has)": "Zn at 2.04 Å (4 O), Sn at 2.07 Å (6 O), Zn at 2.08 Å (4 O), Sn at 2.14 Å (6 O)", "Bader_charge_e": -1.3, "electron's_potential_energy_over_the_mean_at_O_eV": -0.44, "atoms_within_3.5_Å_xyz": "O 0.00 0.00 0.00; Zn -1.55 -0.90 -0.96; Sn 1.13 -1.28 1.17; Zn 0.91 0.36 -1.84; Sn -0.42 1.36 1.60; O 1.08 2.50 0.71; O 0.79 0.07 2.73; O -0.68 -2.02 1.96; O -0.36 -1.02 -2.70; O -1.60 2.42 0.24; O 1.50 -2.44 -0.50; O -0.06 2.02 -2.10; O 2.91 -0.26 0.47; O -1.31 -2.73 -0.64; O -2.19 0.67 2.15; Zn -2.05 1.89 -1.80; O -3.04 0.16 -1.50"}, "cell's_gap_eV": {"r²SCAN": 1.17, "HSE06": 2.24, "DD-PBE0": 2.99, "HISS": 3.19, "HSE06, relaxed": 2.33}, "calculated_static_permittivity_in_the_correction": 15.0, "charges": [{"charge": "+2", "starting_structures": "29, of which 3 went to another place or bonding", "film's_change": {"furthest_move": "Zn by 1.10 Å", "move_over_0.5_Å": "2 Zn", "bonds_broken": "1 Zn–O", "bonds_made": "1 Zn–O"}, "atoms_within_3.5_Å_xyz": "Sn 1.19 -1.30 1.28; Sn -0.48 1.51 1.77; Zn 0.93 0.44 -2.26; O 1.02 2.24 0.59; Zn -2.06 -1.10 -1.39; O -0.71 -1.95 1.81; O 0.75 0.12 2.67; O 1.41 -2.38 -0.43; O 2.78 -0.23 0.41; O -1.58 2.37 0.27; O -0.37 -0.97 -2.71; O -0.02 2.03 -2.13; O -1.41 -2.64 -0.73; O -2.19 0.71 2.24; Zn -1.98 1.96 -1.99", "formation_energy_eV": {"r²SCAN": 4.07, "HSE06": 4.19, "DD-PBE0": 4.88, "HISS": 5.26, "HSE06, relaxed": 4.26}, "of_which_the_images'_correction_in_r²SCAN_eV": 0.41, "a_lower_form_one_hop_away": {"hop": "the vacancy moves", "barrier_in_r²SCAN_eV": 0.31, "formation_energy_eV": {"r²SCAN": 2.73, "HSE06": 2.92, "DD-PBE0": 3.61, "HISS": 4.13, "HSE06, relaxed": 3.0}}}, {"charge": "+1", "starting_structures": "4", "trapped_electrons": {"of_the_highest_filled_level": "Sn with 5 O has 17% (and gains 0.39 e), Sn with 5 O has 11% (and gains 0.25 e)", "closest_of_those_metals": "Sn–Sn at 3.07 Å, against 3.09 in the perfect film"}, "film's_change": {"furthest_move": "Zn by 1.10 Å", "move_over_0.5_Å": "2 Zn", "bonds_broken": "1 Zn–O", "bonds_made": "1 Zn–O"}, "trapped_electrons'_Kohn–Sham_level_eV": {"r²SCAN": -0.28, "HSE06": -0.73, "DD-PBE0": -1.42, "HISS": -1.25, "HSE06, relaxed": -0.79}, "formation_energy_eV": {"r²SCAN": 4.13, "HSE06": 4.12, "DD-PBE0": 4.49, "HISS": 4.9, "HSE06, relaxed": 4.16}, "of_which_the_images'_correction_in_r²SCAN_eV": 0.11}, {"charge": "0", "starting_structures": "37", "trapped_electrons": {"of_the_highest_filled_level": "Sn with 5 O has 16% (and gains 0.64 e), Sn with 5 O has 12% (and gains 0.44 e)", "closest_of_those_metals": "Sn–Sn at 2.85 Å, against 3.09 in the perfect film"}, "film's_change": {"furthest_move": "Zn by 1.10 Å", "move_over_0.5_Å": "2 Zn", "bonds_broken": "1 Zn–O", "bonds_made": "1 Zn–O"}, "atoms_within_3.5_Å_xyz": "Sn 1.02 -1.15 1.17; Sn -0.39 1.28 1.67; Zn 0.95 0.32 -2.06; Zn -1.96 -1.08 -1.29; O 1.13 2.45 0.70; O -1.54 2.34 0.27; O 1.48 -2.36 -0.53; O 0.06 1.99 -2.04; O -0.36 -1.02 -2.68; O 2.86 -0.21 0.38; O -0.78 -1.99 1.96; O 0.83 0.10 2.95; O -1.38 -2.68 -0.68; O -2.20 0.72 2.32; Zn -1.90 1.92 -1.95; O -2.96 0.34 -1.72", "trapped_electrons'_Kohn–Sham_level_eV": {"r²SCAN": -0.14, "HSE06": -0.59, "DD-PBE0": -1.27, "HISS": -1.02, "HSE06, relaxed": -0.72}, "formation_energy_eV": {"r²SCAN": 4.24, "HSE06": 4.03, "DD-PBE0": 4.07, "HISS": 4.49, "HSE06, relaxed": 4.03}, "a_lower_form_one_hop_away": {"hop": "the vacancy moves", "barrier_in_r²SCAN_eV": 0.59, "formation_energy_eV": {"r²SCAN": 3.31, "HSE06": 3.04, "DD-PBE0": 3.06, "HISS": 3.41, "HSE06, relaxed": 3.04}}}], "level_(+2/0)_from_the_conduction_edge_eV": {"r²SCAN": 0.08, "HSE06": -0.08, "DD-PBE0": -0.4, "HISS": -0.38, "HSE06, relaxed": -0.12}, "that_level_with_the_lower_forms_one_hop_away_eV": {"r²SCAN": 0.29, "HSE06": 0.06, "DD-PBE0": -0.27, "HISS": -0.36, "HSE06, relaxed": 0.02}, "stable_charge_at_the_conduction_edge,_before_any_hop": {"r²SCAN": "+2", "HSE06": "0", "DD-PBE0": "0", "HISS": "0", "HSE06, relaxed": "0"}, "those_methods_agree_on_it": false, "levels_with_every_charge_at_the_chosen_site_eV": {"(+2/+1)": {"r²SCAN": 0.06, "HSE06": -0.07, "DD-PBE0": -0.39, "HISS": -0.36, "HSE06, relaxed": -0.1}, "(+1/0)": {"r²SCAN": 0.11, "HSE06": -0.09, "DD-PBE0": -0.41, "HISS": -0.41, "HSE06, relaxed": -0.13}}, "correlation_energy_U_there,_the_second_electron's_level_less_the_first's_eV": {"r²SCAN": 0.05, "HSE06": -0.02, "DD-PBE0": -0.02, "HISS": -0.05, "HSE06, relaxed": -0.04}, "repeats": [{"method": "Exact exchange with RPA correlation in our DFT code, on r²SCAN's orbitals, with a screening cutoff of 200 eV and at the same k-point and structures. The program warns of so coarse a mesh, but in one InGaZnO₄ cell a 2×2×2 one moved a level and two barriers by under 0.01 eV (about 1% of a barrier). The gap and the edge are G₀W₀'s, on r²SCAN, with a 2×2×2 mesh and a screening cutoff of 100 eV, and the images' correction is r²SCAN's.", "cell's_gap_eV": 2.56, "level_(+2/0)_from_the_conduction_edge_eV": -0.39}], "notes": ["At charge +1, in r²SCAN, the highest filled level lies over the conduction edge or within 0.6 eV of it, so in a larger cell the band may take its electrons.", "At charge 0, in r²SCAN, the highest filled level lies over the conduction edge or within 0.3 eV of it, so in a larger cell the band may take its electrons.", "In HSE06 and relaxed HSE06, the other charge is the stable one after that hop."], "note_on_the_runs": "A run of rough relaxations has up to four, with the time of all and the steps of the longest.", "run_times": ["rough r²SCAN relaxations of a search, in our DFT code, 37 runs (149 to 150 atoms): 65 to 1,519 s each on 4 vCPUs (AMD EPYC, Intel Xeon).", "relaxations with a learned potential, and not DFT, 2 runs (149 atoms): 6 to 7 s each on one shared H100.", "r²SCAN relaxation and single point, in our DFT code, 4 runs (149 to 150 atoms): 173 to 332 s each on 8 vCPUs (AMD EPYC, Intel Xeon).", "single points in HSE06, DD-PBE0, HISS, with the search for lower states, in our DFT code, 4 runs (149 to 150 atoms): 35 to 121 s each on one H100.", "HSE06 relaxation and single point, in our DFT code, 4 runs (149 to 150 atoms): 22 to 50 s each on one H100.", "the molecule O₂ in each method, in our DFT code (2 atoms): 66 s on one H200.", "r²SCAN force constants by finite differences, in our DFT code (150 atoms): 194 s on 8 vCPUs (AMD EPYC).", "single point with r²SCAN, then GW, in our DFT code (150 atoms): 37 s on one H100.", "single point with r²SCAN, then the RPA, in our DFT code, 2 runs (149 atoms): 73 to 76 s each on one H100.", "single points in r²SCAN, HSE06, DD-PBE0, HISS, with the search for lower states, in our DFT code (150 atoms): 4,268 s on 32 vCPUs (Intel Xeon).", "single points in HSE06, with the search for lower states, in our DFT code (150 atoms): 640 s on 32 vCPUs (AMD EPYC)."]}